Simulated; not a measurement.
{"series": "cyclo[C(CH2)CCHCHCH]*, on the clean faces of conductors", "what_changes": "the face", "about": "These values are gathered from the members' own records, and the series may have further members that aren't given here. A pair of members is compared in the methods that have both. The methods disagree on it if two put it in opposite orders, each by more than any stated margin, and it's otherwise too close to tell if one is within that margin. Signs are counted likewise. A percentage is null where the mean size is within the margin. Agreement between methods doesn't show that they're right.", "quantities": [{"quantity": "the energy of 6 CH4(g) → cyclo[C(CH2)CCHCHCH]* + 9.5 H2(g), in eV", "methods_and_checks": ["Plane-wave PAW DFT. rev-vdW-DF2 made the structures and vibrations, from starts that learned potentials proposed, and r²SCAN+rVV10, optB88-vdW and RPBE are single points on those structures. optB88-vdW is close kin to rev-vdW-DF2, so their agreement shows little, and RPBE has no dispersion, so it binds large fragments too weakly. A star marks what is adsorbed. Each fragment is alone in its cell on a clean face, where a film that grows is crowded and rough. Energies are electronic, with no zero-point energy unless they say so. Against 9 binding energies of H, O and small molecules on Ru, Rh and Ir, derived from measurements, the mean absolute error was 0.33 eV (29% of the mean size) in rev-vdW-DF2, 0.49 (43%) in r²SCAN+rVV10, 0.33 (29%) in optB88-vdW and 0.29 (25%) in RPBE. In rev-vdW-DF2, all of them were too strong. RPBE's error is mostly that of NH₃ and two alkanes, which it binds too weakly or not at all. In rev-vdW-DF2, 7 differences between them of over 0.2 eV (0.61 on average) were 25% off, and 100% had the right sign. So rev-vdW-DF2 missed our pass mark (0.2 eV and 25%, with differences under 50% off and 85% right in sign). Trends between faces are barely tested. No measured case had a halogen, a precursor or a large ligand, or was on Mo or a compound."], "members": [{"member": "Al₃Sc(111)", "rev-vdW-DF2": 5.87, "r²SCAN+rVV10": 6.73, "optB88-vdW": 5.83, "RPBE": 7.78}, {"member": "D0₂₃-ZrAl₃(110)", "rev-vdW-DF2": 6.5, "r²SCAN+rVV10": 7.44, "optB88-vdW": 6.39, "RPBE": 8.19}, {"member": "Pt(111)", "rev-vdW-DF2": 5.77, "r²SCAN+rVV10": 6.2, "optB88-vdW": 5.94, "RPBE": 8.14}, {"member": "PtSi(011)", "rev-vdW-DF2": 6.13, "r²SCAN+rVV10": 6.77, "optB88-vdW": 6.07, "RPBE": 7.71}, {"member": "ScSi(010)", "rev-vdW-DF2": 5.62, "r²SCAN+rVV10": 6.46, "optB88-vdW": 5.47, "RPBE": 7.34}, {"member": "ZrSi₂(021)", "rev-vdW-DF2": 5.56, "r²SCAN+rVV10": 6.4, "optB88-vdW": 5.58, "RPBE": 7.56}], "agreement": {"margin": 0.05, "all methods but RPBE": {"on_each_member's_sign": {"agree": 6, "disagree": 0}, "on_each_pair's_order": {"agree": 10, "disagree": 4, "too_close_to_tell": 1}}, "all methods": {"on_each_member's_sign": {"agree": 6, "disagree": 0}, "on_each_pair's_order": {"agree": 8, "disagree": 6, "too_close_to_tell": 1}}, "r²SCAN+rVV10 against rev-vdW-DF2": {"on_each_member's_sign": {"agree": 6, "disagree": 0}, "on_each_pair's_order": {"agree": 12, "disagree": 2, "too_close_to_tell": 1}, "mean_difference": 0.758, "mean_absolute_difference_as_percent_of_the_mean_size": 12.8, "mean_absolute_difference_in_changes_between_members_as_percent_of_their_mean_size": 50.7}, "optB88-vdW against rev-vdW-DF2": {"on_each_member's_sign": {"agree": 6, "disagree": 0}, "on_each_pair's_order": {"agree": 13, "disagree": 2}, "mean_difference": -0.0283, "mean_absolute_difference_as_percent_of_the_mean_size": 1.6, "mean_absolute_difference_in_changes_between_members_as_percent_of_their_mean_size": 31.8}, "RPBE against rev-vdW-DF2": {"on_each_member's_sign": {"agree": 6, "disagree": 0}, "on_each_pair's_order": {"agree": 10, "disagree": 4, "too_close_to_tell": 1}, "mean_difference": 1.88, "mean_absolute_difference_as_percent_of_the_mean_size": 31.8, "mean_absolute_difference_in_changes_between_members_as_percent_of_their_mean_size": 80.1}}}]}